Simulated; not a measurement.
{"step": "CH3C(CH2)(CH3)NH2* → CH3C(CH)(CH3)NH2* + H*", "face": "Ni(111)", "about": "Part of a network of reactions for the thermal atomic layer deposition of Ni on itself. The slab was cut from the crystal at rev-vdW-DF2's lattice (a = 3.497 Å), and is 6.1 Å thick, with its lowest 50% of atoms held. It's a magnet in rev-vdW-DF2, with up to 0.7 μB on an atom, and the learned potentials that proposed its structures take no spin. In rev-vdW-DF2's tests of this slab with Cl, CO and an adatom, a finer k-mesh than the energies' moved an energy of adsorption by up to 0.01 eV (0.8%), a wider cell (where the site was the same) by 0.007 eV (0.4%), and more held layers by 0.01 eV (0.6%), where the percentages are of those energies' mean size. r²SCAN+rVV10 makes the clean slab a stronger magnet than rev-vdW-DF2 does (0.81 μB an atom against 0.65), and can stand apart on it: counted from CH₄ and H₂, it puts a C atom 0.48 eV higher, against at most 0.13 on the pure metals without spin.", "method": "Plane-wave PAW DFT in our DFT code. rev-vdW-DF2 made the structures and vibrations, from starts that learned potentials proposed, and r²SCAN+rVV10, optB88-vdW and RPBE are single points on those structures. optB88-vdW is close kin to rev-vdW-DF2, so their agreement shows little, and RPBE has no dispersion, so it binds large fragments too weakly. A star marks what is adsorbed. Each fragment is alone in its cell on a clean face, where a film that grows is crowded and rough. Energies are electronic, with no zero-point energy unless they say so. The slab is Ni64, with its lowest 32 atoms held, in a cell of 0.85 nm² by 25 Å, with a dipole correction. Its k-mesh is 2×2 shifted for structures and 3×3 shifted for energies, which are extrapolated from a Gaussian smearing of 0.2 eV. Each energy had a search for lower electronic states. rev-vdW-DF2's also tested for a magnet, and the other methods have spin only where it found one. Wavenumbers are with the slab held still, so by the reduced mass the stretch of a bond to one of its atoms is too low, by up to about half where that atom is much the lighter. Reactants and products are each at their lowest found, and apart, from runs that aren't among those timed here. Atoms count as bonded within 1.22 times the sum of their covalent radii plus 0.1 Å, and hollows of different stacking aren't told apart.", "search": "The learned potential PET-MAD began 18 scans and 40 guesses with the bonds half made, and refined the lowest, which it also tried at 24 other places. Another learned potential climbed from 32 copies of the lowest tops. DFT tried 1 of the lowest paths, and a lower one may exist. Moves between sites and conformers are taken to be faster than the step. One calculator jumped between all these structures, which is the likely cause of any warning on its trajectory's energy.", "known_errors": ["Against 15 barriers of small molecules on Ru, Rh, Ir and NiAl, derived from measurements (three are those of functionals that match molecular beams, one of them RPBE), the mean absolute error was 0.41 eV (46% of the mean size) in rev-vdW-DF2, 0.50 (55%) in r²SCAN+rVV10, 0.35 (39%) in optB88-vdW and 0.16 (18%) in RPBE. On average rev-vdW-DF2 put the 7 from the gas 0.56 eV (77%) too low, the 5 splittings on the surface 0.29 eV (31%) too low and the 3 recombinations 0.28 eV (22%) too high. In rev-vdW-DF2, 29 differences between them of over 0.2 eV (0.87 on average) were 58% off, and 86% had the right sign. So rev-vdW-DF2 missed our pass mark (0.2 eV and 25%, with differences under 50% off and 85% right in sign). RPBE met it. Trends between faces are barely tested. No measured case had a halogen, a precursor or a large ligand, or was on Mo or a silicide.", "A random 162 steps were searched again on PET-MAD alone, about three times as hard and from another seed. In rev-vdW-DF2 its top was over 0.1 eV lower (about 14% of a typical barrier) in 24, and that much higher in 11. Only 10 of the lower ones were converged saddles that lead to the products, and those were at most 0.5 eV lower.", "As a test of the program alone, VASP made r²SCAN+rVV10 single points on the same structures for 1099 steps of smaller fragments without spin. Its barriers differed from our DFT code's by a mean 0.004 eV (0.6% of their mean size), and by at most 0.03."], "outcome": "The top is a saddle that was converged on DFT's forces, with a negative curvature along its mode. DFT relaxations from its two sides gave the structures before and after it. Those could stop at 0.05 eV/Å, so either may be a shelf and no true minimum.", "top_above_the_reactants_eV": {"rev-vdW-DF2": 0.4, "r²SCAN+rVV10": 0.48, "optB88-vdW": 0.47, "RPBE": 0.5, "range": "0.10 eV, 22% of their mean size (0.08 eV without RPBE)"}, "reaction_energy_eV": {"rev-vdW-DF2": -0.29, "r²SCAN+rVV10": -0.21, "optB88-vdW": -0.21, "RPBE": -0.15, "range": "0.14 eV, 65% of their mean size (0.08 eV without RPBE)", "signs": "agree"}, "rates": {"about": "By transition-state theory, at kT/h over the highest in free energy of the top and the two sides, with no tunnelling, diffusion or count of equivalent paths. Where two fragments meet, a constant is per site, and is to be multiplied by both coverages. The adsorbate's atoms vibrate harmonically on a rigid slab, with imaginary modes and those under 50 cm⁻¹ raised to that, which understates the entropy of what is loosely bound.", "°C": [200, 300, 400], "forward": {"rev-vdW-DF2_zero_point_change_to_the_top_eV": -0.13, "rev-vdW-DF2_prefactor_over_the_top_at_300_°C_per_s": "9.1e+12", "log10_rate_constant_per_s": {"rev-vdW-DF2": [10.1, 10.6, 11.0], "r²SCAN+rVV10": [9.1, 9.9, 10.4], "optB88-vdW": [9.3, 10.0, 10.5], "RPBE": [9.0, 9.8, 10.3], "range": [1.1, 0.8, 0.7], "range_without_RPBE": [1.0, 0.7, 0.6]}}, "backward": {"rev-vdW-DF2_zero_point_change_to_the_top_eV": -0.01, "rev-vdW-DF2_prefactor_over_the_top_at_300_°C_per_s": "1.3e+13", "log10_rate_constant_per_s": {"rev-vdW-DF2": [5.8, 7.2, 8.1], "r²SCAN+rVV10": [5.7, 7.0, 8.0], "optB88-vdW": [5.9, 7.2, 8.1], "RPBE": [6.2, 7.5, 8.4], "range": [0.5, 0.5, 0.4], "range_without_RPBE": [0.2, 0.2, 0.1]}}}, "in_rev-vdW-DF2": {"apart": {"CH3C(CH2)(CH3)NH2*": "C to 2 Ni; H to 1 Ni; N to 1 Ni", "CH3C(CH)(CH3)NH2*": "C to 3 Ni; H to 1 Ni; N to 1 Ni", "H*": "H to 3 Ni"}, "along_the_path": {"before": {"eV_against_the_top_on_the_structures_mesh": -0.4, "parting_C1–H3_Å": 1.15, "bonded": "C to 2 Ni; H to 1 Ni; N to 1 Ni"}, "top": {"eV_against_the_top_on_the_structures_mesh": 0.0, "parting_C1–H3_Å": 1.59, "bonded": "C to 2 Ni; H to 1 Ni; N to 1 Ni"}, "after": {"eV_against_the_top_on_the_structures_mesh": -0.62, "parting_C1–H3_Å": 2.67, "bonded": "C to 3 Ni; H to 3 Ni; N to 1 Ni"}}, "at_the_top": {"bonds_to_the_slab_Å": {"C1–Ni(s)": [1.95, 1.97], "H3–Ni(s)": [1.52], "N13–Ni(s)": [2.01]}, "own_bonds_Å": {"C1–C4": 1.54, "C4–C5": 1.53, "C4–C9": 1.54, "C4–N13": 1.51}, "bader_charge_e": -0.24, "bader_charges_e": {"C1": -0.33, "C4": 0.32, "C5": 0.01, "C9": 0.01, "N13": -0.96}, "work_function_eV": {"clean": 5.33, "with_it": 3.86}, "d_band_centre_of_the_bonded_atoms_when_clean_eV": -1.46, "moment_of_the_cell_μB": {"clean": 41.45, "with_it": 40.37}, "largest_move_of_a_slab_atom_Å": 0.14, "wavenumbers_cm-1": "922i 72 79 96 197 226 245 256 315 349 376 408 508 535 542 605 746 874 903 916 933 983 1014 1040 1116 1176 1227 1255 1343 1365 1422 1430 1442 1451 1564 1757 2767 2919 2931 2984 2999 3011 3016 3318 3389", "structure_Å": "C1 0.00 0.00 1.53; H2 0.13 -1.01 2.00; H3 -1.54 -0.36 1.35; C4 0.09 1.02 2.68; C5 1.48 0.93 3.33; H6 2.27 1.22 2.61; H7 1.54 1.59 4.21; H8 1.68 -0.10 3.65; C9 -1.00 0.76 3.72; H10 -0.92 -0.26 4.12; H11 -0.90 1.46 4.57; H12 -2.00 0.88 3.27; N13 -0.08 2.42 2.13; H14 -1.01 2.78 2.36; H15 0.60 3.06 2.56; Ni(s) -1.22 0.38 0.06; Ni(s) 1.26 0.37 0.06; Ni(s) 0.04 2.58 0.13"}}, "run_times": ["a search for a fragment's poses with the learned potential PET-MAD (79 atoms): 645 s on 16 vCPUs (Intel Xeon).", "a search for a step's saddles with the learned potential PET-MAD (79 atoms): 915 s on 16 vCPUs (Intel Xeon).", "rev-vdW-DF2 search for a saddle and its ends in our DFT code, with the learned potential PET-MAD choosing the steps (79 atoms): 855 s on 16 vCPUs (Intel Xeon).", "rev-vdW-DF2 relaxation of a slab in our DFT code (64 atoms): 78 s on 16 vCPUs (AMD EPYC).", "rev-vdW-DF2 single point on a slab in our DFT code, with a search for lower electronic states, 3 runs (64 to 79 atoms): 123 to 320 s each on 16 vCPUs (AMD EPYC).", "r²SCAN+rVV10 single point on a slab in our DFT code, with a search for lower electronic states, 2 runs (64 to 79 atoms): 607 to 859 s each on 16 vCPUs (AMD EPYC).", "optB88-vdW single point on a slab in our DFT code, with a search for lower electronic states, 2 runs (64 to 79 atoms): 298 to 463 s each on 16 vCPUs (AMD EPYC, Intel Xeon).", "RPBE single point on a slab in our DFT code, with a search for lower electronic states, 2 runs (64 to 79 atoms): 187 to 310 s each on 16 vCPUs (Intel Xeon).", "searches for saddles and their ends with a learned potential, and not DFT (79 atoms): 16 s on one shared H100.", "rev-vdW-DF2 force constants of an adsorbate by finite differences in our DFT code, 3 runs (79 atoms): 984 to 2,227 s each on 16 vCPUs (AMD EPYC, Intel Xeon)."]}